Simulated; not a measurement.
{"formula": "Sc6Co5Cu", "space_group": "Immm", "property": "relaxed structure and formation energy", "method": {"name": "r²SCAN", "program": "dft", "known_error": "On magnetic metals in our tests, it missed measured formation enthalpies by 0.08 eV per atom and volumes by 2% on average. Its competing phases and elements may have used any of our builds. Put on one zero, their energies agreed within 0.13 meV per atom in nine of ten, but about one magnetic run in fifty ended in another state."}, "notes": ["A learned potential took the relaxation's first steps, and DFT finished it. No distortion of lower symmetry was looked for, except any that an order of spins or orbitals brings, so the crystal may be unstable against one.", "The hull is built from a list of measured and predicted phases of these elements, in the same method. Most of those were relaxed by a learned potential and then loosely by DFT, which in a few left the potential's cell as it was.", "In our tests the cohesive energies of 22 transition metals missed by 0.4 eV per atom on average, and a compound carries its elements' errors in proportion.", "The states at the Fermi level are averaged over about 0.1 eV.", "A label such as Sc1 counts that element's sites, in the structure's order.", "The formation energy is relative to hcp Sc (ferromagnetic in r²SCAN, unlike the real metal; the moments lower that metal by about 40 meV per Sc atom), ferromagnetic fcc Co (lower in r²SCAN than its usual form) and fcc Cu.", "Our list of phases has no other structure of this formula, so none was compared.", "r²SCAN puts the magnetic metals Cr, Fe and Co too low in energy beside many of their compounds, so one that has been made can seem unstable, most of all where that element is among its competing phases. In our tests, the formation energies of CoSb, Co₂P, Zr₂Co, HfCo₂, FeGe, FeSi and Cr₃Si lay about 0.1 to 0.2 eV per atom above measured ones, but those of Pt's alloys with Cr or Fe (CrPt₃, FePt, FePt₃ and Fe₃Pt) lay about as far below.", "r²SCAN can give a metal moments that are too large, or that the real one lacks, and can choose the wrong order."], "values": {"formation_energy_eV_per_atom": -0.293, "energy_above_hull_meV_per_atom": 3, "cohesive_energy_eV_per_atom": 4.6, "band_gap_eV": 0.0, "states_at_fermi_level_per_eV_per_atom": 0.4, "unenhanced_sommerfeld_coefficient_mJ_per_K2_per_mol_of_atoms": 0.93, "density_g_per_cm3": 5.48, "volume_Å3_per_atom": 15.87, "magnetic_order": "ferromagnetic", "kind_of_order_is_decided_in_this_method": true, "net_moment_μB_per_formula_unit": 2.27, "dimensions_of_bonding": 3, "is_polar": false, "nearest_neighbours_Å": {"Sc–Co": 2.7, "Sc–Cu": 2.78}, "neighbours": {"Sc1": "6 Co (2 at 2.70, 2 at 2.71 and 2 at 2.76 Å), 2 Cu at 2.78 Å and 6 Sc (1 at 3.06, 4 at 3.20 and 1 at 3.29 Å)", "Sc2": "7 Co (1 at 2.70, 3 at 2.73 and 3 at 2.76 Å), 1 Cu at 2.79 Å and 6 Sc at 3.10 to 3.23 Å", "Co1": "8 Sc (4 at 2.71 and 4 at 2.76 Å), 4 Co at 3.16 Å and 2 Cu at 3.17 Å", "Co2": "8 Sc (2 at 2.70 and 6 at 2.73 Å) and 6 Co (2 at 3.16, 2 at 3.17 and 2 at 3.18 Å)", "Co3": "8 Sc (2 at 2.70 and 6 at 2.76 Å), 2 Cu at 3.15 Å and 4 Co (2 at 3.17 and 2 at 3.18 Å)", "Cu": "8 Sc (4 at 2.78 and 4 at 2.79 Å) and 6 Co (4 at 3.15 and 2 at 3.17 Å)"}, "lowest_mixture_of_other_formulas": [{"formula": "Sc4Co3Cu", "space_group": "P4/mmm", "share_of_atoms": 0.667, "formation_energy_eV_per_atom": -0.297, "structure_is_from": "Alexandria"}, {"formula": "ScCo", "space_group": "Pm-3m", "share_of_atoms": 0.333, "formation_energy_eV_per_atom": -0.295, "structure_is_from": "the Materials Project"}], "energy_above_that_mixture_meV_per_atom": 3}, "structure": {"cell": {"a": 4.479, "b": 6.347, "c": 13.397}, "sites": [["Sc", "4g", 0, 0.241, 0], ["Sc", "8l", 0, 0.2547, 0.3299], ["Co", "2b", 0, 0.5, 0.5], ["Co", "4i", 0, 0, 0.1661], ["Co", "4j", 0.5, 0, 0.3345], ["Cu", "2c", 0.5, 0.5, 0]], "relaxed_in": "r²SCAN", "before_relaxation": {"source": "a calculated one from the Alexandria database", "space_group": "Immm", "cell": {"a": 4.449, "b": 6.309, "c": 13.337}, "sites": [["Sc", "4g", 0, 0.2428, 0], ["Sc", "8l", 0, 0.2533, 0.3304], ["Co", "2b", 0, 0.5, 0.5], ["Co", "4i", 0, 0, 0.1656], ["Co", "4j", 0.5, 0, 0.3337], ["Cu", "2c", 0.5, 0.5, 0]]}}, "notes_on_the_results": {"notes": ["The relaxed crystal is itself among the listed phases, one from Alexandria."]}, "run_times": {"relaxation_and_ground_state": ["The learned potential PET-OMat, first guess at the structure, which DFT may not use (12 atoms): 11 s on 4 vCPUs (AMD EPYC).", "r²SCAN single point, 2 runs (12 atoms): 16 s (48 k-points, spin-polarised) and 19 s (243 k-points, light settings) on 4 vCPUs (AMD EPYC).", "r²SCAN single point, 31 runs (spin-polarised): from 11 s (12 atoms, 243 k-points, light settings) to 2.5 min (48 atoms, 60 k-points, light settings) on 16 vCPUs (AMD EPYC), summing to 22 min.", "r²SCAN relaxation, 6 runs (spin-polarised): from 22 s (12 atoms, 192 k-points, 5 steps) to 76 s (24 atoms, 252 k-points, 4 steps) on 16 vCPUs (AMD EPYC), summing to 5.1 min.", "r²SCAN single point (12 atoms, 243 k-points, spin-polarised, light settings): 21 s on 16 vCPUs (AMD EPYC).", "r²SCAN single point with band energies (12 atoms, 480 k-points, bands at 220 k-points, spin-polarised): 35 s on 16 vCPUs (AMD EPYC).", "Together these used 7.4 vCPU-hours."]}}